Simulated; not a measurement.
{"material": "Im-3m Cr(100) on P6₃/mmc LiO(10-10)", "family": "metals on semiconductors and insulators", "design": {"substrate": "LiO", "film": "Cr", "fit": 1}, "method": "One abrupt interface between two stoichiometric slabs in vacuum, at 0 K, with the film strained to the substrate. Indices are on the axes of each space group's standard setting. Each crystal was relaxed beforehand in r²SCAN+rVV10 in VASP. The learned potential PET-MAD ranked its faces and endings, and with D3 chose the arrangement, and but for magnetic metals and some other magnets set the film's thinning and inner displacements and each slab's far face, which DFT holds as they are. r²SCAN+rVV10 in our DFT code (PAW, 480 eV, dipole correction) relaxed up to 6 Å on each side of the interface, and the same atoms of each slab alone, for up to three pairs of endings. The values are those of the pair with the highest work of separation less the cost of its two cuts, which is the potential's less what the bare slabs gain in DFT. Band edges are those of the unstrained bulk crystals in HSE06, plus any spin–orbit shift from r²SCAN in VASP, lined up by the atoms' potentials in each slab's middle, and followed to the interface along any field there.", "check_against_measurements": {"summary": "The barriers were compared with published measurements on 249 pairs, whatever face was measured and with a pair's two barriers related by its measured gap, and were 0.45 eV off for electrons and 0.53 for holes (root mean square), with the largest misses on wide gaps. Their differences between two substrates under one metal beat predicting none, though for electrons only narrowly without the gaps of over 5 eV, but those between two metals on one substrate didn't: they were 0.44 eV off against 0.38, though 70% of those measured at 0.2 eV or more had the right sign. The works were compared with those of 62 pairs, mostly from liquid drops on ceramics or glass and then raised by 28% (the median by which the solid metals' calculated surface energies exceed their liquids' measured surface tensions), and were 0.76 J/m² too high on average, most of all on nitrides, SiC and diamond, and their differences were worse than predicting none (1.04 against 0.54 J/m²). The dipole is unchecked. Where two metals' barriers were calculated to differ by 0.65 eV or more, the measured difference was typically a third of that, so a ranking of metals is the calculation's, and may not hold in real contacts. The 25 electron barriers that were calculated at 0.6 eV or less, with 1.5 eV or more for holes, were 0.5 eV too low on average. About a fifth of the library was added after this comparison: most of its magnets, ordered alloys and semimetals, every crystal of over 24 atoms, and those with Pr, Nd or a noble gas. Eleven electron barriers with those metals, seven of them Cr's, were then 0.77 eV off, or 0.43 without Cr on BN, which was 2.2 eV too low. Three more were stopped unfinished.", "properties": {"electron barrier": {"bar": "missed, with an error in a change of substrate of 0.63 eV, against a bar of 0.40 and 1.31 for predicting no change", "least_change_taken_as_resolved": "0.65 eV"}, "hole barrier": {"bar": "missed, with an error in a change of substrate of 0.80 eV, against a bar of 0.40 and 1.71 for predicting no change", "least_change_taken_as_resolved": "0.8 eV"}}, "failed": {"a barrier's change between two metals on one substrate": "an error of 0.44 eV, against a bar of 0.40 and 0.38 for predicting no change", "work of separation": "an error in a change of 1.04 J/m², against a bar of 0.45 and 0.54 for predicting no change"}}, "known_limit": "Against measurements of liquid metals on crystals with a gap, this method's works of separation did worse than predicting no change. They are those of ideal, clean faces, and can be many times the measured ones, above all on diamond, SiC and nitrides.", "warnings": ["r²SCAN makes chromium's moments several times too large, and its real order is a spin-density wave, so these values needn't be real chromium's.", "Chromium's calculated lattice constant is 2.3% over the measured one, so the strains aren't real chromium's.", "Nothing tests how far the two crystals would react in time, or whether this interface could be grown. Other faces, endings or oxygen contents can give very different values."], "caution": "Some of these results are doubtful; see the notes after them.", "substrate": {"formula": "LiO", "space_group": "P6_3/mmc", "lattice_lengths_A": [3.1, 3.1, 7.562], "face": "(10-10)", "cells_in_the_ending": 1, "outer_planes_before_relaxing": "Li, O₂ at 0.9 Å, Li₂ at 1.8 Å, LiO₂ at 2.7 Å", "on_the_relaxed_bare_face": "each element's outermost atom lies at a depth of 0.0 Å for Li and 0.7 Å for O", "hse06_gap_eV": 4.36, "r2scan_rvv10_gap_without_spin_orbit_coupling_eV": 2.72, "spin_orbit_coupling_included": false, "bare_ionisation_energy_eV": 4.74, "bare_electron_affinity_eV": 0.38}, "film": {"formula": "Cr", "space_group": "Im-3m", "lattice_lengths_A": [2.951, 2.951, 2.951], "face": "(100)", "cells_in_the_ending": 1, "outer_planes_before_relaxing": "Cr, Cr at 1.5 Å, Cr at 3.0 Å", "space_group_note": "The group is that without the spins. The cell was relaxed in a magnetic order of lower symmetry.", "note": "The lattice lengths are the unstrained crystal's, and the bare levels the strained film's.", "bare_work_function_eV": 3.84}, "fit": "8 cells of Cr(100) on 3 of LiO(10-10), with [01-1] along [1-21-3], in 70.3 Å² and 208 atoms; the film is strained by +4.8% and −3.6% in the plane and −0.6% along its normal", "values": {"electron_barrier_eV": 2.66, "hole_barrier_eV": 1.7, "work_of_separation_J_per_m2": 4.21, "shortest_distance_across_A": 1.7, "interface_dipole_eV": 0.8}, "standard_errors": {}, "definitions": {"electron_barrier_eV": "The substrate's conduction edge less the Fermi level.", "hole_barrier_eV": "The Fermi level less the substrate's valence edge.", "work_of_separation_J_per_m2": "The energy to part the interface into two relaxed slabs, with the film still strained.", "shortest_distance_across_A": "The shortest distance between an atom of the substrate and one of the film.", "interface_dipole_eV": "How far joining raises the film's levels against the substrate's, from where a common vacuum level puts them."}, "search": ["the learned potential PET-MAD, with D3's dispersion, relaxed 32 placings, and has a work of separation of 5.86 J/m² for this one", "LiO ends, before relaxing and in one cell of its face, in Li, O₂ at 0.9 Å, Li₂ at 1.8 Å, LiO₂ at 2.7 Å", "Cr ends, before relaxing and in one cell of its face, in Cr, Cr at 1.5 Å, Cr at 3.0 Å", "the potential has no spin, and was given V in place of Cr", "in the search, magnetic Cr kept its bulk's structure throughout"], "other_endings": [], "bonding": "shortest distance across 1.70 Å (Cr–O, the film's atom first); contacts within 1.17 times their covalent radii and 0.7 Å of both atoms' shortest: Cr–O 11.4 per nm² at 1.70–1.86 Å", "magnetism": ["bulk Cr is antiferromagnetic, with 2.7 µB on Cr, which came lowest from 3 collinear starts in VASP's r²SCAN before it was relaxed, by 293 meV for each magnetic atom; longer and non-collinear orders weren't tried, and the real crystal's may differ", "in our DFT code's spheres, which differ from VASP's, its magnetic atoms nearest the interface have 1.8 to 2.4 µB on Cr, against 3.3 µB on Cr at the bare face; inside the slab they have 2.5 µB on Cr", "Cr's cells are counted as magnetic ones, and its slab's moments needn't cancel", "with spins started as in the bulk, the joined cell has −6.9 µB, and its parts 0.0"], "moments_of_the_structures_atoms_bohr_magnetons": [-0.0, 0.0, 0.0, -0.0, -0.0, -0.0, 0.0, 0.0, -0.0, -0.0, -0.0, -0.0, 0.0, 0.0, -0.0, -0.0, 0.0, -0.0, -0.0, -0.0, -0.0, 0.0, -0.0, -0.0, 0.0, -0.0, -0.0, -0.0, -0.0, 0.0, -0.0, -0.0, 0.0, -0.0, -0.0, -0.0, 0.0, -0.0, -0.0, -0.0, 0.0, -0.0, -0.0, -0.0, 0.0, 0.0, -0.07, 0.0, -0.0, -0.0, 0.0, 0.0, -0.0, 0.0, 0.0, 0.0, 0.0, -0.0, -0.0, 0.0, -0.0, 0.0, -0.0, -0.0, 0.0, -0.0, -0.0, -0.0, -0.0, -0.0, -0.0, -0.0, 0.0, -0.0, -0.0, -0.0, -0.0, 0.0, -0.0, -0.0, -0.0, -0.0, -0.0, 0.0, 0.0, -0.0, -0.0, -0.0, 0.0, 0.0, -0.01, 0.0, 0.0, -0.07, -0.06, 0.0, -0.0, -0.0, -0.0, -0.0, -0.0, 0.0, -0.0, -0.0, 0.0, 0.0, -0.0, -0.0, -0.0, 0.0, -0.0, -0.0, 0.0, -0.0, -0.0, -0.0, 0.0, -0.0, -0.0, -0.0, -0.0, -0.0, -0.0, -0.0, -0.0, 0.0, -0.0, -0.0, -0.0, -0.0, -0.0, -0.0, 0.0, 0.0, -0.0, 0.0, -0.0, -0.0, 0.0, 0.0, 0.0, 0.04, 0.03, 0.0, -3.28, 2.65, -2.49, 2.52, -2.55, 2.49, -2.6, 1.99, -3.27, 2.65, -2.48, 2.52, -2.56, 2.51, -2.6, 2.26, -3.27, 2.65, -2.48, 2.53, -2.52, 2.55, -2.57, 1.89, -3.27, 2.65, -2.48, 2.53, -2.53, 2.47, -2.53, 2.14, -3.27, 2.65, -2.48, 2.52, -2.52, 2.5, -2.53, 2.37, -3.27, 2.65, -2.47, 2.53, -2.52, 2.5, -2.48, 1.86, -3.27, 2.65, -2.48, 2.53, -2.52, 2.53, -2.43, 1.91, -3.27, 2.65, -2.48, 2.53, -2.51, 2.53, -2.54, 1.75], "structure": {"cell_A": [[3.1, 7.562, 0.0], [-9.301, 0.0, 0.0], [0.0, 0.0, 43.2]], "symbols": "Li O O Li Li Li O O Li O O Li Li Li O O Li O O Li Li Li O O Li O O Li Li Li O O Li O O Li Li Li O O Li O O Li Li O O Li Li O O Li Li Li O O Li O O Li Li Li O O Li O O Li Li Li O O Li O O Li Li Li O O Li O O Li Li Li O O Li O O Li Li O O Li Li O O Li Li Li O O Li O O Li Li Li O O Li O O Li Li Li O O Li O O Li Li Li O O Li O O Li Li Li O O Li O O Li Li O O Li Cr Cr Cr Cr Cr Cr Cr Cr Cr Cr Cr Cr Cr Cr Cr Cr Cr Cr Cr Cr Cr Cr Cr Cr Cr Cr Cr Cr Cr Cr Cr Cr Cr Cr Cr Cr Cr Cr Cr Cr Cr Cr Cr Cr Cr Cr Cr Cr Cr Cr Cr Cr Cr Cr Cr Cr Cr Cr Cr Cr Cr Cr Cr Cr", "substrate_atoms": 144, "positions_from_the_learned_potential_A": [[-4.64, 5.67, 7.56], [-6.19, 4.9, 8.28], [-6.19, 6.44, 8.27], [-4.65, 0.04, 9.25], [-4.66, 3.74, 9.25], [-3.1, 5.67, 10.06], [-3.1, 2.65, 9.99], [-3.1, 1.13, 9.99], [-4.65, 1.89, 10.89], [-4.65, 4.91, 10.94], [-4.65, 6.43, 10.93], [-3.1, 0.03, 11.82], [-3.1, 3.76, 11.82], [-4.65, 5.67, 12.71], [-4.65, 2.66, 12.71], [-4.65, 1.12, 12.71], [-6.2, 1.89, 13.6], [-6.2, 4.9, 13.6], [-6.2, 6.44, 13.6], [-4.65, 0.0, 14.5], [-4.65, 3.78, 14.5], [-3.1, 5.67, 15.39], [-3.1, 2.66, 15.39], [-3.1, 1.12, 15.39], [-4.65, 1.89, 16.29], [-4.65, 4.9, 16.29], [-4.65, 6.44, 16.29], [-3.1, 0.0, 17.18], [-3.1, 3.78, 17.18], [-4.65, 5.67, 18.08], [-4.65, 2.66, 18.08], [-4.65, 1.12, 18.08], [-6.19, 1.88, 18.97], [-6.21, 4.94, 18.99], [-6.23, 6.47, 18.98], [-1.58, 7.39, 19.9], [-4.76, 3.87, 19.71], [-3.16, 5.51, 20.62], [-2.71, 2.69, 21.15], [-2.9, 1.22, 20.76], [-4.41, 2.13, 21.49], [-4.61, 5.28, 21.79], [-4.94, 6.77, 21.72], [-3.07, 7.33, 21.88], [-5.97, 4.2, 22.88], [-4.44, 3.22, 23.67], [-3.41, 0.73, 23.7], [-5.24, 1.47, 23.67], [-1.54, 5.67, 7.56], [-3.09, 4.9, 8.28], [-3.09, 6.44, 8.27], [-1.55, 0.04, 9.25], [-1.56, 3.74, 9.25], [0.0, 5.67, 10.06], [-0.0, 2.65, 9.99], [0.0, 1.13, 9.99], [-1.55, 1.89, 10.89], [-1.55, 4.91, 10.94], [-1.55, 6.43, 10.93], [0.0, 0.03, 11.82], [-0.0, 3.76, 11.82], [-1.55, 5.67, 12.71], [-1.55, 2.66, 12.71], [-1.55, 1.12, 12.71], [-3.1, 1.89, 13.6], [-3.1, 4.9, 13.6], [-3.1, 6.44, 13.6], [-1.55, 0.0, 14.5], [-1.55, 3.78, 14.5], [-0.0, 5.67, 15.39], [-0.0, 2.66, 15.39], [-0.0, 1.12, 15.39], [-1.55, 1.89, 16.29], [-1.55, 4.9, 16.29], [-1.55, 6.44, 16.29], [-0.0, 0.0, 17.18], [-0.0, 3.78, 17.18], [-1.55, 5.67, 18.08], [-1.55, 2.66, 18.08], [-1.55, 1.12, 18.08], [-3.1, 1.84, 18.97], [-3.12, 4.86, 18.93], [-3.16, 6.4, 18.95], [1.48, 7.52, 19.84], [-1.49, 3.66, 19.87], [-0.12, 5.62, 20.69], [0.16, 2.81, 20.85], [0.23, 1.29, 20.74], [-1.22, 1.61, 21.77], [-1.42, 4.1, 23.69], [-1.71, 6.16, 21.45], [-0.35, 7.01, 22.38], [-2.71, 5.34, 22.88], [-0.46, 1.14, 23.67], [-6.76, 5.55, 24.19], [-2.67, 2.57, 23.31], [1.56, 5.67, 7.56], [0.01, 4.9, 8.28], [0.01, 6.44, 8.27], [-7.75, 0.04, 9.25], [-7.76, 3.74, 9.25], [-6.2, 5.67, 10.06], [-6.2, 2.65, 9.99], [-6.2, 1.13, 9.99], [-7.75, 1.89, 10.89], [1.55, 4.91, 10.94], [1.55, 6.43, 10.93], [-6.2, 0.03, 11.82], [-6.2, 3.76, 11.82], [1.55, 5.67, 12.71], [-7.75, 2.66, 12.71], [-7.75, 1.12, 12.71], [0.0, 1.89, 13.6], [0.0, 4.9, 13.6], [0.0, 6.44, 13.6], [-7.75, 0.0, 14.5], [1.55, 3.78, 14.5], [-6.2, 5.67, 15.39], [-6.2, 2.66, 15.39], [-6.2, 1.12, 15.39], [-7.75, 1.89, 16.29], [1.55, 4.9, 16.29], [1.55, 6.44, 16.29], [-6.2, 0.0, 17.18], [-6.2, 3.78, 17.18], [1.55, 5.67, 18.08], [-7.75, 2.66, 18.08], [-7.75, 1.12, 18.08], [0.02, 1.89, 18.95], [-0.01, 4.91, 18.95], [-0.02, 6.45, 18.92], [-7.86, 0.02, 19.85], [1.54, 3.89, 19.86], [-6.27, 5.74, 20.82], [-6.02, 2.8, 20.74], [-5.99, 1.28, 20.81], [-7.53, 2.14, 21.59], [1.44, 4.91, 21.63], [1.33, 6.42, 21.57], [2.5, 6.94, 22.88], [0.21, 3.77, 22.68], [-7.15, 2.39, 23.63], [-3.06, 7.24, 23.7], [-7.89, 0.58, 23.41], [-6.28, 4.29, 35.64], [-4.34, 3.34, 34.18], [-6.28, 4.29, 32.71], [-4.34, 3.34, 31.24], [-6.28, 4.29, 29.78], [-4.34, 3.34, 28.31], [-6.28, 4.29, 26.85], [-4.34, 3.34, 25.38], [1.86, 7.12, 35.64], [-5.5, 6.18, 34.18], [1.86, 7.12, 32.71], [-5.5, 6.18, 31.24], [1.86, 7.12, 29.78], [-5.5, 6.18, 28.31], [1.86, 7.12, 26.85], [-5.5, 6.18, 25.38], [-7.83, 0.51, 35.64], [-2.79, 7.12, 34.18], [-7.83, 0.51, 32.71], [-2.79, 7.12, 31.24], [-7.83, 0.51, 29.78], [-2.79, 7.12, 28.31], [-7.83, 0.51, 26.85], [-2.79, 7.12, 25.38], [0.31, 3.34, 35.64], [-7.05, 2.4, 34.18], [0.31, 3.34, 32.71], [-7.05, 2.4, 31.24], [0.31, 3.34, 29.78], [-7.05, 2.4, 28.31], [0.31, 3.34, 26.85], [-7.05, 2.4, 25.38], [-0.85, 6.18, 35.64], [1.08, 5.23, 34.18], [-0.85, 6.18, 32.71], [1.08, 5.23, 31.24], [-0.85, 6.18, 29.78], [1.08, 5.23, 28.31], [-0.85, 6.18, 26.85], [1.08, 5.23, 25.38], [-2.4, 2.4, 35.64], [-0.47, 1.45, 34.18], [-2.4, 2.4, 32.71], [-0.47, 1.45, 31.24], [-2.4, 2.4, 29.78], [-0.47, 1.45, 28.31], [-2.4, 2.4, 26.85], [-0.47, 1.45, 25.38], [-3.57, 5.23, 35.64], [-1.63, 4.29, 34.18], [-3.57, 5.23, 32.71], [-1.63, 4.29, 31.24], [-3.57, 5.23, 29.78], [-1.63, 4.29, 28.31], [-3.57, 5.23, 26.85], [-1.63, 4.29, 25.38], [-5.12, 1.45, 35.64], [-3.18, 0.51, 34.18], [-5.12, 1.45, 32.71], [-3.18, 0.51, 31.24], [-5.12, 1.45, 29.78], [-3.18, 0.51, 28.31], [-5.12, 1.45, 26.85], [-3.18, 0.51, 25.38]], "relaxed_positions_A": [[-4.64, 5.67, 7.56], [-6.19, 4.9, 8.28], [-6.19, 6.44, 8.27], [-4.65, 0.04, 9.25], [-4.66, 3.74, 9.25], [-3.1, 5.67, 10.06], [-3.1, 2.65, 9.99], [-3.1, 1.13, 9.99], [-4.65, 1.89, 10.89], [-4.65, 4.91, 10.94], [-4.65, 6.43, 10.93], [-3.1, 0.03, 11.82], [-3.1, 3.76, 11.82], [-4.65, 5.67, 12.71], [-4.65, 2.66, 12.71], [-4.65, 1.12, 12.71], [-6.2, 1.89, 13.6], [-6.2, 4.9, 13.6], [-6.2, 6.44, 13.6], [-4.65, 0.0, 14.5], [-4.65, 3.78, 14.5], [-3.1, 5.67, 15.39], [-3.1, 2.66, 15.39], [-3.1, 1.12, 15.39], [-4.65, 1.89, 16.29], [-4.65, 4.9, 16.29], [-4.65, 6.44, 16.29], [-3.1, 0.0, 17.18], [-3.1, 3.78, 17.18], [-4.65, 5.67, 18.08], [-4.65, 2.66, 18.08], [-4.65, 1.12, 18.08], [-6.19, 1.89, 18.99], [-6.21, 4.94, 18.97], [-6.22, 6.46, 18.95], [-1.55, 7.45, 19.93], [-4.72, 3.88, 19.77], [-3.14, 5.54, 20.64], [-2.78, 2.66, 21.05], [-2.91, 1.16, 20.81], [-4.45, 2.21, 21.64], [-4.63, 5.26, 21.74], [-4.93, 6.76, 21.68], [-3.07, 7.33, 21.95], [-6.03, 4.17, 22.89], [-4.5, 3.2, 23.66], [-3.41, 0.72, 23.71], [-5.35, 1.44, 23.7], [-1.54, 5.67, 7.56], [-3.09, 4.9, 8.28], [-3.09, 6.44, 8.27], [-1.55, 0.04, 9.25], [-1.56, 3.74, 9.25], [0.0, 5.67, 10.06], [-0.0, 2.65, 9.99], [0.0, 1.13, 9.99], [-1.55, 1.89, 10.89], [-1.55, 4.91, 10.94], [-1.55, 6.43, 10.93], [0.0, 0.03, 11.82], [-0.0, 3.76, 11.82], [-1.55, 5.67, 12.71], [-1.55, 2.66, 12.71], [-1.55, 1.12, 12.71], [-3.1, 1.89, 13.6], [-3.1, 4.9, 13.6], [-3.1, 6.44, 13.6], [-1.55, 0.0, 14.5], [-1.55, 3.78, 14.5], [0.0, 5.67, 15.39], [0.0, 2.66, 15.39], [0.0, 1.12, 15.39], [-1.55, 1.89, 16.29], [-1.55, 4.9, 16.29], [-1.55, 6.44, 16.29], [0.0, 0.0, 17.18], [0.0, 3.78, 17.18], [-1.55, 5.67, 18.08], [-1.55, 2.66, 18.08], [-1.55, 1.12, 18.08], [-3.1, 1.85, 19.02], [-3.12, 4.87, 18.93], [-3.15, 6.41, 18.93], [1.51, 7.51, 19.85], [-1.49, 3.65, 19.86], [-0.11, 5.59, 20.71], [0.14, 2.79, 20.83], [0.22, 1.27, 20.73], [-1.22, 1.65, 21.77], [-1.4, 4.06, 23.68], [-1.68, 6.22, 21.44], [-0.29, 7.17, 22.25], [-2.51, 5.43, 22.96], [-0.51, 1.1, 23.59], [-6.74, 5.59, 24.15], [-2.72, 2.68, 23.29], [1.56, 5.67, 7.56], [0.01, 4.9, 8.28], [0.01, 6.44, 8.27], [-7.75, 0.04, 9.25], [-7.76, 3.74, 9.25], [-6.2, 5.67, 10.06], [-6.2, 2.65, 9.99], [-6.2, 1.13, 9.99], [-7.75, 1.89, 10.89], [1.55, 4.91, 10.94], [1.55, 6.43, 10.93], [-6.2, 0.03, 11.82], [-6.2, 3.76, 11.82], [1.55, 5.67, 12.71], [-7.75, 2.66, 12.71], [-7.75, 1.12, 12.71], [0.0, 1.89, 13.6], [0.0, 4.9, 13.6], [0.0, 6.44, 13.6], [-7.75, 0.0, 14.5], [1.55, 3.78, 14.5], [-6.2, 5.67, 15.39], [-6.2, 2.66, 15.39], [-6.2, 1.12, 15.39], [-7.75, 1.89, 16.29], [1.55, 4.9, 16.29], [1.55, 6.44, 16.29], [-6.2, 0.0, 17.18], [-6.2, 3.78, 17.18], [1.55, 5.67, 18.08], [-7.75, 2.66, 18.08], [-7.75, 1.12, 18.08], [0.02, 1.9, 18.96], [-0.01, 4.91, 18.94], [-0.01, 6.44, 18.91], [-7.85, 0.01, 19.86], [1.55, 3.87, 19.87], [-6.26, 5.71, 20.78], [-6.03, 2.79, 20.74], [-5.97, 1.28, 20.85], [-7.53, 2.13, 21.63], [1.47, 4.9, 21.61], [1.36, 6.41, 21.53], [2.57, 6.9, 22.81], [0.3, 3.71, 22.77], [-7.25, 2.42, 23.54], [-3.13, 7.2, 23.78], [-7.88, 0.57, 23.4], [-6.29, 4.28, 35.74], [-4.35, 3.34, 34.28], [-6.29, 4.28, 32.81], [-4.35, 3.34, 31.34], [-6.28, 4.29, 29.87], [-4.34, 3.33, 28.39], [-6.27, 4.24, 26.95], [-4.4, 3.35, 25.41], [1.85, 7.12, 35.74], [-5.51, 6.18, 34.28], [1.85, 7.12, 32.81], [-5.51, 6.18, 31.34], [1.86, 7.12, 29.86], [-5.5, 6.17, 28.38], [1.84, 7.14, 26.93], [-5.51, 6.08, 25.43], [-7.84, 0.5, 35.74], [-2.8, 7.12, 34.28], [-7.84, 0.5, 32.81], [-2.8, 7.12, 31.34], [-7.84, 0.5, 29.86], [-2.79, 7.12, 28.39], [-7.86, 0.52, 26.87], [-2.88, 7.08, 25.51], [0.3, 3.34, 35.74], [-7.06, 2.39, 34.28], [0.3, 3.34, 32.81], [-7.06, 2.39, 31.34], [0.3, 3.34, 29.86], [-7.07, 2.39, 28.38], [0.3, 3.34, 26.88], [-7.19, 2.45, 25.36], [-0.86, 6.18, 35.74], [1.08, 5.23, 34.28], [-0.86, 6.18, 32.81], [1.08, 5.23, 31.34], [-0.86, 6.18, 29.86], [1.07, 5.23, 28.37], [-0.86, 6.19, 26.87], [1.19, 5.27, 25.37], [-2.41, 2.39, 35.74], [-0.47, 1.45, 34.28], [-2.41, 2.39, 32.81], [-0.47, 1.45, 31.34], [-2.41, 2.4, 29.86], [-0.48, 1.46, 28.37], [-2.41, 2.41, 26.87], [-0.54, 1.34, 25.3], [-3.57, 5.23, 35.74], [-1.64, 4.28, 34.28], [-3.57, 5.23, 32.81], [-1.64, 4.28, 31.34], [-3.57, 5.23, 29.86], [-1.63, 4.29, 28.38], [-3.55, 5.2, 26.9], [-1.5, 4.26, 25.41], [-5.12, 1.45, 35.74], [-3.19, 0.5, 34.28], [-5.12, 1.45, 32.81], [-3.19, 0.5, 31.34], [-5.13, 1.45, 29.86], [-3.19, 0.51, 28.37], [-5.15, 1.45, 26.87], [-3.16, 0.57, 25.39]], "largest_force_eV_per_A": 0.061}, "notes_on_the_results": {"warnings": ["The joined cell has rearranged, moving an atom of O in LiO by 3.3 Å, and another search could end elsewhere.", "The crystals have begun to react or mix, and the values include that. These atoms have lost at least half of their shortest bonds to their own crystal, and are bonded to the other: 7 O of LiO (from O to Cr)."]}, "run_times": ["structure search with the learned potential PET-MAD and D3 (208 atoms): 1,112 s on 16 vCPUs (AMD EPYC).", "r²SCAN+rVV10 potentials and edges of a bulk crystal in our DFT code (8 atoms): 4 s on 16 vCPUs (AMD EPYC).", "HSE06 band edges of a bulk crystal in our DFT code (8 atoms): 3 s on 16 vCPUs (AMD EPYC).", "r²SCAN+rVV10 relaxation of a slab in our DFT code, 3 runs (64 to 208 atoms): 100 to 1,330 s each on 16 vCPUs (Intel Xeon).", "r²SCAN+rVV10 single point of a slab in our DFT code (208 atoms): 571 s on 60 vCPUs (Intel Xeon).", "r²SCAN+rVV10 single point of a slab in our DFT code, 2 runs (64 to 144 atoms): 67 to 135 s each on 16 vCPUs (Intel Xeon)."]}